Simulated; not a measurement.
{"material": "Ti2PbC", "structure_type": "space group P6_3/mmc", "space_group": "P6_3/mmc (194)", "method": "Plane-wave PAW DFT, on a perfect, fully ordered crystal. r²SCAN, PBEsol and RPBE each relaxed it at 0 K within its space group, and searched its primitive cell for a lower electronic or magnetic state. Each keeps its own lattice. The main method is r²SCAN, whose lattice and moments any further method takes, with no such search. Spin–orbit coupling is left out unless it's named. Each film or square line is a flawless single crystal at 295 K, with the bulk's bands, and with walls that are assumed to scatter every electron diffusely. Grain boundaries, liners, surface states and confinement are left out, so the narrowest widths only show that model's limit. It's solved in the relaxation-time approximation, in which each state takes the transport time of the nearest patch of the Fermi surface in the bulk's full Boltzmann solution for scattering by phonons. A mean is over 192 evenly spread orientations, as for long grains in series.", "lab_check": "This model passed its lab check on elemental metals' films. With diffuse faces the main method differed from 16 measured rises in resistivity of thin single-crystal films, of 6 elemental metals and nearly all from one laboratory, by 39% on average (12 too low), where our limit for passing is 50%, and gave about half of the one magnet's. It differed from 12 less certain values by a factor of 1.5 on average. An earlier study of this model missed a stricter limit on more films. Lines are unchecked. No compound has a firm check.", "conventional_cell_by_method": {"r²SCAN": {"a_A": 3.2154, "c_A": 13.9175}, "PBEsol": {"a_A": 3.1872, "c_A": 13.8278}, "RPBE": {"a_A": 3.2508, "c_A": 14.1702}}, "primitive_cell_in_r²SCAN": {"vectors_A": [[3.2154, 0.0, 0.0], [-1.6077, 2.7846, 0.0], [0.0, 0.0, 13.9175]], "fractional_sites": [["Ti", 0.3333, 0.6667, 0.5775], ["Ti", 0.6667, 0.3333, 0.0775], ["Ti", 0.6667, 0.3333, 0.4225], ["Ti", 0.3333, 0.6667, 0.9225], ["Pb", 0.3333, 0.6667, 0.25], ["Pb", 0.6667, 0.3333, 0.75], ["C", 0.0, 0.0, 0.0], ["C", 0.0, 0.0, 0.5]]}, "largest_difference_from_a_fuller_solution_on_the_Cartesian_axes_at_5_to_20_nm_percent": {"r²SCAN": 0.7, "PBEsol": 0.7, "RPBE": 0.6, "r²SCAN with spin–orbit coupling": 0.6}, "widths_nm": [2, 3, 4, 5, 7, 10, 15, 20, 30, 50], "mean_resistivity_uohm_cm": {"r²SCAN": {"bulk": 28.8, "film": [74.7, 60.6, 53.1, 48.4, 42.8, 38.5, 35.1, 33.4, 31.8, 30.5], "line": [129.0, 95.4, 78.7, 68.5, 56.8, 48.0, 41.2, 37.9, 34.7, 32.2]}, "PBEsol": {"bulk": 24.6, "film": [67.4, 54.3, 47.3, 42.9, 37.7, 33.7, 30.5, 28.9, 27.4, 26.2], "line": [119.0, 87.3, 71.6, 62.0, 51.0, 42.8, 36.3, 33.2, 30.1, 27.8]}, "RPBE": {"bulk": 33.2, "film": [84.6, 68.8, 60.4, 55.1, 48.8, 44.0, 40.2, 38.3, 36.5, 35.1], "line": [145.0, 108.0, 89.1, 77.7, 64.6, 54.7, 47.1, 43.4, 39.7, 37.0]}, "r²SCAN with spin–orbit coupling": {"bulk": 44.7, "film": [110.0, 90.1, 79.4, 72.7, 64.8, 58.6, 53.8, 51.3, 49.0, 47.2], "line": [185.0, 139.0, 115.0, 101.0, 84.6, 72.2, 62.6, 57.8, 53.2, 49.7]}}, "least_and_most_of_the_orientations_tried_in_r²SCAN_uohm_cm": {"film": {"5 nm": [18.7, 90.6], "10 nm": [16.6, 73.7], "20 nm": [15.6, 65.2]}, "line": {"5 nm": [28.1, 121.0], "10 nm": [21.4, 88.1], "20 nm": [17.9, 72.5]}}, "by_top_face_in_r²SCAN_uohm_cm": {"(0001), with the current along [11-20]": {"film": {"5 nm": 18.7, "10 nm": 16.6, "20 nm": 15.6}, "line": {"5 nm": 29.5, "10 nm": 21.9, "20 nm": 18.1}}, "(0001), with the current at right angles to [11-20]": {"film": {"5 nm": 18.7, "10 nm": 16.6, "20 nm": 15.6}, "line": {"5 nm": 28.1, "10 nm": 21.4, "20 nm": 17.9}}, "(10-10), with the current along [-12-10]": {"film": {"5 nm": 25.0, "10 nm": 19.8, "20 nm": 17.1}, "line": {"5 nm": 29.5, "10 nm": 21.9, "20 nm": 18.1}}, "(10-10), with the current at right angles to [-12-10]": {"film": {"5 nm": 86.6, "10 nm": 72.8, "20 nm": 64.9}, "line": {"5 nm": 116.0, "10 nm": 87.9, "20 nm": 72.5}}, "(11-20), with the current along [1-100]": {"film": {"5 nm": 24.2, "10 nm": 19.5, "20 nm": 17.0}, "line": {"5 nm": 28.1, "10 nm": 21.4, "20 nm": 17.9}}, "(11-20), with the current at right angles to [1-100]": {"film": {"5 nm": 89.2, "10 nm": 73.7, "20 nm": 65.2}, "line": {"5 nm": 116.0, "10 nm": 87.9, "20 nm": 72.5}}, "(10-11), with the current along [-12-10]": {"film": {"5 nm": 25.0, "10 nm": 19.8, "20 nm": 17.1}, "line": {"5 nm": 29.6, "10 nm": 21.9, "20 nm": 18.1}}, "(10-11), with the current at right angles to [-12-10]": {"film": {"5 nm": 89.8, "10 nm": 72.8, "20 nm": 63.9}, "line": {"5 nm": 120.0, "10 nm": 87.9, "20 nm": 71.3}}}, "mean_resistivity_of_a_10_nm_line": {"range_across_methods_as_percent_of_their_mean": 54.0, "over_copper's_in_the_same_functional": {"r²SCAN": 5.91, "PBEsol": 5.33, "RPBE": 6.31, "r²SCAN with spin–orbit coupling": 8.89}}, "mean_resistivity_of_a_5_nm_line": {"range_across_methods_as_percent_of_their_mean": 50.0, "over_copper's_in_the_same_functional": {"r²SCAN": 4.72, "PBEsol": 4.32, "RPBE": 5.04, "r²SCAN with spin–orbit coupling": 6.96}}, "run_times": ["r²SCAN relaxation of the crystal, with a search for lower electronic states, in the DFT code (8 atoms): 44 s on 32 vCPUs (AMD EPYC).", "PBEsol relaxation of the crystal, with a search for lower electronic states, in the DFT code (8 atoms): 62 s on 32 vCPUs (AMD EPYC 9755).", "RPBE relaxation of the crystal, with a search for lower electronic states, in the DFT code (8 atoms): 34 s on 32 vCPUs (AMD EPYC).", "r²SCAN phonons and phonon-limited resistivity, in the DFT code (8 atoms): 81 s on one H100.", "PBEsol phonons and phonon-limited resistivity, in the DFT code (8 atoms): 81 s on one H100.", "RPBE phonons and phonon-limited resistivity, in the DFT code (8 atoms): 80 s on one H100.", "r²SCAN with spin–orbit coupling phonons and phonon-limited resistivity, in the DFT code (8 atoms): 229 s on one H100."]}